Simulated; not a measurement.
{"formula": "MnTa2O6", "space_group": "Pbcn", "property": "magnetic ground state among collinear orders", "method": {"name": "r²SCAN+U (U = 1.7 eV on Mn)", "program": "dft", "known_error": "On oxides and halides with a U in our tests, it told rightly whether a magnet has a net moment or is an antiferromagnet in 158 of 184, missed measured ordered moments by 0.3 μB on average, and gave an order to 10 of 11 that really have none. Its competing phases and elements may have used any of our builds. Put on one zero, their energies agreed within 0.13 meV per atom in nine of ten, but about one magnetic run in fifty ended in another state."}, "notes": ["The moments are spins alone, and a site's is that within a sphere whose radius is about 0.4 of its atom's shortest bond.", "The values with spin–orbit coupling rest on a further run, with no atom moved and the spins started along c. All the others leave it out.", "A crystal with this formula and space group has been made, but this one began from another, predicted structure, and needn't have the same arrangement of atoms.", "In our tests on oxides of divalent Mn or Ni, the gap in r²SCAN with a U was mostly too narrow, by up to 1.8 eV."], "caution": "Some of these results are doubtful; see the notes after them.", "values": {"magnetic_order": "antiferromagnetic", "kind_of_order_is_decided_in_this_method": true, "net_moment_μB_per_formula_unit": 0.0, "site_moments_μB": {"Mn": [4.13, -4.13]}, "with_spin_orbit": {"sizes_of_spin_moments_μB": {"Mn": 4.12}}, "without_it_on_the_same_k_points": {"sizes_of_spin_moments_μB": {"Mn": 4.13}}, "list_of_orders": [{"order": "spins opposed in none of the Mn–Mn pairs at 4.48 Å, all at 4.74 Å and half at 6.06 Å", "energy_meV_per_magnetic_atom": -4.5}, {"order": "the ground state's order (spins opposed in all of the Mn–Mn pairs at 4.48 Å, none at 4.74 Å and none at 6.06 Å)", "energy_meV_per_magnetic_atom": -4.4}, {"order": "spins opposed in all of the Mn–Mn pairs at 4.48 Å, none at 4.74 Å and all at 6.06 Å", "energy_meV_per_magnetic_atom": -4.2}, {"order": "spins opposed in half of the Mn–Mn pairs at 4.48 Å, none at 4.74 Å and half at 6.06 Å", "energy_meV_per_magnetic_atom": -3.9}, {"order": "parallel spins", "energy_meV_per_magnetic_atom": 0}]}, "structure": {"cell": {"a": 4.737, "b": 17.238, "c": 5.145}, "sites": [["Mn", "4c", 0, 0.1064, 0.25], ["Ta", "4c", 0, 0.4456, 0.25], ["Ta", "4c", 0, 0.7808, 0.25], ["O", "8d", 0.217, 0.4658, 0.5678], ["O", "8d", 0.2331, 0.1292, 0.6104], ["O", "8d", 0.2376, 0.2123, 0.0725]], "relaxed_in": "r²SCAN+U (U = 1.7 eV on Mn)", "starting_structure": "a calculated one from the Materials Project"}, "ground_state": {"method": "r²SCAN+U", "program": "dft", "energy_above_hull_meV_per_atom": 8}, "notes_on_the_results": {"notes": ["By their coarse meshes of k-points, the list's energies can be several meV off.", "The crystal lies 8 meV per atom above another structure of this formula, a measured one (COD 8103683) in space group Pbcn too but with its atoms arranged differently.", "Spins are opposed in all of the Mn–Mn pairs at 4.48 Å and in none at 4.74 Å. The spins form (010) layers 3.7 to 5.0 Å apart, two up and two down.", "This is the lowest state found from nine collinear starts. The list's distances and energies, per Mn, are from rougher runs with fewer k-points, on the structure relaxed from parallel spins. With the full k-points, and relaxed only where that promised a gain, this state lies 4.5 meV per Mn below parallel spins. Relaxing this order promised next to no gain, so its structure is the one to which the parallel start relaxed. The list leaves out further states, from −3.3 up."]}}